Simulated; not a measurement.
{"title": "Selective deposition: the packing of a layer of Hacac [acetylacetone (enol)] on amorphous WO₃ with 4.1 OH per nm² (a model of tungsten's native oxide)", "series": [{"series": "Selective deposition: a layer of Hacac [acetylacetone (enol)] on each surface", "what_changes": "the surface"}, {"series": "Selective deposition: a layer of each inhibitor on amorphous WO₃ with 4.1 OH per nm² (a model of tungsten's native oxide)", "what_changes": "the inhibitor"}], "layer": "a layer of C₅H₇O₂ and H from Hacac, held by O–W bonds", "equation": "Hacac → C₅H₇O₂* + H*", "notation": "A star marks what is bound to the surface. The bonds to the face that are named or listed are only those of each molecule's largest fragment.", "method": {"slab": "The slab is a free film of fixed area, which a learned potential quenched from the melt, gave three split water molecules on top, and annealed. r²SCAN+rVV10 then relaxed it, and found no lower form in three anneals of 2 ps from 700 K. Its lower part is held, and its back is bare. For this record DFT relaxed all but the 41 held atoms of the slab's 105 (W₂₄H₆O₇₅), in a periodic cell of 13.00 by 13.00 Å at 120° (1.46 nm²) that is 30 Å high.", "dft": "Plane-wave PAW DFT, with a cutoff of 540 eV (around which the plane waves fade out), the Γ point alone, Gaussian smearing of 0.01 eV and a dipole correction. Each gas is one molecule in a box, at the same cutoff. Structures were converged on r²SCAN+rVV10's own forces, nearly always to 0.04 eV/Å, and to 0.1 unless a doubt says otherwise, by our optimiser, in which a learned potential only chooses the next point. Each energy is then a single point with a search for lower electronic states, magnetic ones included. The values in HSE06-D3(BJ), optB88-vdW, rev-vdW-DF2 and ωB97M-V are such single points on r²SCAN+rVV10's structures, and not those methods' own minima or saddles.", "form": "Its form is the product of a first reaction on the clean face: scission of its O–H bond. Our rule on r²SCAN+rVV10's rates picked it as the likeliest to last, of the forms that were calculated.", "search": "Molecules were added one at a time, from 213 starts in all, which the potential PET-MAD (PET-MAD-S 1.6, learned from r²SCAN without spin), with D3(BJ) added, relaxed and ranked. The molecules could change their sites, and evenly spaced starts were tried too. The best were also annealed from 450 K with a second learned potential. At each listed coverage DFT took a few steps from the best few of each search, and relaxed the lowest. A lower packing may exist."}, "known_errors": ["This method's transition states missed our check against measurements: r²SCAN+rVV10 put 18 of 19, mostly of small molecules on silicon and metals, lower against the gas than experiments do, and was off by 0.38 eV on average (76% of their mean size, or 3.7 decades in a rate at 250 °C), and rev-vdW-DF2 by 0.30 eV (59%). A second check judged r²SCAN+rVV10's mean errors by pass marks that we fixed beforehand. Its measurements are mostly of small molecules, and its desorptions mostly of weakly bound ones, near 200 K. The 55 free-energy barriers to desorption from metals were 22% off, mostly too high, which passes, but is no better than guessing one value for all (rev-vdW-DF2 was 30% off, mostly too low, and misses). Without Au and Ag r²SCAN+rVV10's error is 32%, which would miss. The 31 on bare oxides and graphite were 18% off, which passes (rev-vdW-DF2 was 29% off, and misses). The 20 prefactors of desorption were 1.5 decades off, mostly too high, which only just passes, but is no better than guessing one value for all. The 16 free-energy barriers to a first reaction on metals were 26% off, mostly too low, which misses (rev-vdW-DF2 was 26% off, mostly too low, and misses). The 14 free-energy barriers to a layer's decomposition on metals were 51% off, mostly too high, which misses, and is no better than guessing one value for all (rev-vdW-DF2 was 50% off, and misses). The worst was four times too high, in a perfect layer that left its fragments no free site, and 3 more layers gave no value. The 10 chances that a precursor reacts at a collision were 4.2 decades off, too high in 8, which misses, and is no better than guessing one value for all (rev-vdW-DF2 was 4.0 decades off, too high in 8, and misses). About half of those references are our estimates from the dose that saturates a face, whereas the calculation is for its best site. The 12 chances that H₂ or CH₄ reacts at a collision with a metal were 1.6 decades off, too high in 12, which passes (rev-vdW-DF2 was 1.0 decades off, too high in 10, and passes). The 43 full layers' densities were 27% off, which misses. On metals the outcome was right for 42 of 43 molecules that react on heating, and 18 of 27 that leave whole, which misses. Another 5 of its slowest cases hadn't ended. No rate was checked for a precursor of Mo, Ru or Hf, on a native oxide, or for any precursor on a layer.", "Of 30 random early layers that were searched again, twice as hard and from another seed, 28 (nine on conductors) were compared in r²SCAN+rVV10, as the other two had since been given another form. The full layer's count changed in 10 (36%), by one molecule in seven and by two in three, so its density is rough. At the same coverage the mean energy of adding moved by 0.05 eV on average (4% of its mean size), either way. The first molecule's moved by over 0.1 eV in five, and by 0.69 eV (32%) at most.", "This is one patch of 1.5 nm² of one glass, whose sites differ from each other and from other patches'. All of its W is W(VI), where a real native oxide has lower oxides and the metal beneath it, which can take or give electrons.", "Every molecule takes one form, that of the first on the clean face, and counts only if it lies about as close to the face as that. Later reactions, such as further bonds to the face or cross-links, are left out, as are the barriers to adding each molecule. The cell holds a whole number of molecules, so the density comes in steps of 0.68 per nm². A real layer has disorder and gaps that so small a cell can't show.", "Energies are electronic ones, extrapolated to no smearing, with no zero-point, thermal or entropy terms and no spin–orbit coupling. They hold for this slab and coverage, and the slab's size wasn't varied for this case.", "These are calculated steps on ideal slabs, and no forecast of whether or where a film grows, even where the methods agree. A rule that we built on such steps called 22 of 50 published cases of selective deposition rightly (44%), where always saying “no selectivity” gets 25."], "doubts": ["Some of these results are doubtful; see the notes after them."], "coverages": {"about": "An energy of adding is the equation's, for each molecule that was added since the row before, and is negative where that is favourable. Heights are those of each molecule's top atom above the clean face's four highest heavy atoms. The hidden share and the widest opening (a circle's diameter) are of the molecules' van der Waals spheres, seen from straight above. The spacing is the mean distance to the nearest molecule's foot. Charges are Bader's, for each molecule's largest fragment. All but the energies are r²SCAN+rVV10's.", "in_order": [{"molecules": 0, "per_nm2": 0.0, "protons_on_the_face": {"O–H": 6}, "dipole_e_Å": 0.36, "levels_from_the_vacuum_eV": {"highest_filled": -8.19, "lowest_empty": -5.36}}, {"molecules": 1, "per_nm2": 0.7, "is": "the full layer", "energy_of_adding_eV": {"r²SCAN+rVV10": -1.33, "rev-vdW-DF2": -1.09, "optB88-vdW": -1.35, "HSE06-D3(BJ)": -1.16, "ωB97M-V": -1.26}, "bonds_to_the_face": {"O–W": {"for_each_molecule": 2.0, "mean_Å": 2.03}}, "heights_Å": [3.1], "spacing_Å": 13.0, "hidden_share": 0.24, "widest_opening_Å": 8.3, "charge_e": -0.47, "protons_on_the_face": {"O–H": 7}, "dipole_e_Å": 1.07, "levels_from_the_vacuum_eV": {"highest_filled": -6.72, "lowest_empty": -4.47}}, {"molecules": 2, "per_nm2": 1.4, "is": "one more than the full layer", "bonds_to_the_face": {"O–W": {"for_each_molecule": 1.5, "mean_Å": 2.08}}, "hydrogen_bonds": {"the face's O–H to its O": {"for_each_molecule": 1.0, "mean_Å": 1.65}}, "heights_Å": [3.1, 3.2], "spacing_Å": 6.7, "hidden_share": 0.48, "widest_opening_Å": 5.6, "charge_e": -0.56, "protons_on_the_face": {"O–H": 8}, "dipole_e_Å": 1.33, "levels_from_the_vacuum_eV": {"highest_filled": -5.7, "lowest_empty": -4.15}}]}, "full_layer": {"criterion": "By our own criterion the layer is full once further molecules would each gain over 0.5 eV less than the first, on average. That is the least limit that we use.", "molecules": 1, "per_nm2": 0.7, "count_by_each_method_among_the_listed_coverages": {"r²SCAN+rVV10": 1, "rev-vdW-DF2": 1, "optB88-vdW": 1, "HSE06-D3(BJ)": 1, "ωB97M-V": 1}}, "values": [{"quantity": "the energy of adding the first molecule", "eV": {"r²SCAN+rVV10": -1.33, "rev-vdW-DF2": -1.09, "optB88-vdW": -1.35, "HSE06-D3(BJ)": -1.16, "ωB97M-V": -1.26}, "agreement": "The slab's 5 methods with dispersion agree on the sign, and span 0.26 eV, or 20% of r²SCAN+rVV10's value."}], "notes": ["HSE06-D3(BJ)'s values are less sure, since the program warned of the clean slab, the cell with 1 molecule, the cell with 2 molecules and the layer with a hole (dispersion reference change)."], "structure": {"about": "The full layer as r²SCAN+rVV10 relaxed it, in Å, without the hydrogens on carbon. The vacuum lies along +z.", "cell_in_the_plane": [[13.0, 0.0], [-6.5, 11.26]], "molecules": ["C 18.70 -3.20 17.58; C 17.24 -3.05 17.32; O 16.90 -2.09 16.54; C 16.31 -3.86 17.97; C 14.98 -3.48 18.10; C 14.04 -4.27 18.95; O 14.51 -2.42 17.56; H 7.42 7.84 15.38"], "atoms_of_the_face_that_they_are_bonded_to": "W -4.35 10.13 16.13; O 8.25 8.12 14.95"}, "notes_on_the_results": {"doubts": ["By r²SCAN+rVV10 this form wouldn't be taken up in 100 s at 100 Pa and then stay for a second, between 100 and 300 °C, so the layer may not form.", "The layer that we call full hides 24% of the face, not counting the face's own groups, and has an opening 8.3 Å wide. One more molecule can be added, and only our criterion on its energy stops the layer there.", "D3's coefficients for W switch near these structures, by a step of about 0.12 eV for each such atom, so HSE06-D3(BJ)'s values are less sure."]}, "run_times": ["search for a layer's packing with the learned potential PET-MAD and D3(BJ), 4 runs (120 to 165 atoms): 453 to 683 s each on 32 vCPUs (AMD EPYC).", "r²SCAN+rVV10 relaxation, with the learned potential PET-MAD choosing the steps, 2 runs (105 atoms): 28 to 137 s each on 16 vCPUs (AMD EPYC).", "r²SCAN+rVV10 single point, with a search for lower electronic states, 5 runs (105 to 150 atoms): 99 to 209 s each on 16 vCPUs (AMD EPYC, Intel Xeon).", "anneals by molecular dynamics, and relaxations with a learned potential, and not DFT, 3 runs (120 to 150 atoms): 58 to 164 s each on one shared H100.", "r²SCAN+rVV10 start of a relaxation, with the learned potential PET-MAD choosing the steps, 15 runs (120 to 150 atoms): 66 to 179 s each on 16 vCPUs (AMD EPYC, Intel Xeon).", "r²SCAN+rVV10 relaxation of a molecule in the DFT code, with the learned potential PET-MAD choosing the steps (15 atoms): 35 s on 8 vCPUs (AMD EPYC).", "r²SCAN+rVV10 single point of a molecule in the DFT code, with a search for lower electronic states (15 atoms): 32 s on 8 vCPUs (AMD EPYC).", "rev-vdW-DF2 single point, with a search for lower electronic states, 4 runs (105 to 135 atoms): 42 to 170 s each on 16 vCPUs (AMD EPYC, Intel Xeon).", "optB88-vdW single point, with a search for lower electronic states, 4 runs (105 to 135 atoms): 64 to 122 s each on 16 vCPUs (AMD EPYC, Intel Xeon).", "HSE06-D3(BJ) single point, with a search for lower electronic states (105 atoms): 17 s on one H200.", "ωB97M-V single point, with a search for lower electronic states (105 atoms): 54 s on one H200.", "HSE06-D3(BJ) single point, with a search for lower electronic states, 3 runs (105 to 135 atoms): 469 to 721 s each on 16 vCPUs (AMD EPYC, Intel Xeon).", "ωB97M-V single point, with a search for lower electronic states, 3 runs (105 to 135 atoms): 1,716 to 3,510 s each on 16 vCPUs (AMD EPYC, Intel Xeon).", "rev-vdW-DF2 single point of a molecule in the DFT code, with a search for lower electronic states (15 atoms): 20 s on 8 vCPUs (AMD EPYC).", "optB88-vdW single point of a molecule in the DFT code, with a search for lower electronic states (15 atoms): 18 s on 8 vCPUs (AMD EPYC).", "HSE06-D3(BJ) single point of a molecule in the DFT code, with a search for lower electronic states (15 atoms): 26 s on 8 vCPUs (AMD EPYC).", "ωB97M-V single point of a molecule in the DFT code, with a search for lower electronic states (15 atoms): 61 s on 8 vCPUs (AMD EPYC)."]}